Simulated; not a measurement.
{"formula": "Ca6As2PCl3", "space_group": "C2/m", "property": "band gap", "method": {"name": "HSE06, without phonons or spin–orbit coupling, but for the values that name the coupling", "program": "dft", "known_error": "In our tests on 150 semiconductors to which it gave 1 to 4 eV, HSE06 missed the measured gap by 0.3 eV on average, and was up to about 1 eV too narrow in ionic ones."}, "notes": ["In our tests on 16 gaps under 4 eV, HSE06 with the coupling was 0.2 eV narrower than measured on average, and it can be 1 eV narrower in an ionic crystal.", "Coordinates of k are in the reciprocal axes of the conventional cell."], "values": {"band_gap_eV": 2.11, "gap_type": "indirect", "valence_top_at": "Γ", "conduction_bottom_at": "zone-boundary point k = (0.5, 0.5, −0.5)", "least_direct_gap_eV": 2.27, "least_direct_gap_at": "Γ", "band_gap_with_spin_orbit_eV": 2.05}, "structure": {"cell": {"a": 7.308, "b": 12.663, "c": 7.112, "beta": 109.99}, "sites": [["Ca", "4i", 0.2552, 0, 0.7809], ["Ca", "8j", 0.2371, 0.1639, 0.2197], ["As", "4g", 0, 0.3331, 0], ["P", "2a", 0, 0, 0], ["Cl", "2d", 0, 0.5, 0.5], ["Cl", "4h", 0, 0.1641, 0.5]], "relaxed_in": "r²SCAN+rVV10", "starting_structure": "a calculated one from the Alexandria database"}, "ground_state": {"method": "r²SCAN+rVV10", "program": "dft", "energy_above_hull_meV_per_atom": 29, "band_gap_eV": 1.64, "magnetic_order": "none"}, "notes_on_the_results": {"notes": ["The gap with spin–orbit coupling is HSE06's, less the 0.06 eV that the coupling takes from the gap in r²SCAN on this structure."]}, "run_times": {"this_property": ["HSE06 single point with band energies (12 atoms, 36 k-points, bands at 4 k-points): 27 s on 16 vCPUs (Intel Xeon).", "r²SCAN single point, 2 runs (12 atoms): 7 s (36 k-points) and 19 s (135 k-points) on 4 vCPUs (AMD EPYC).", "r²SCAN single point with band energies (12 atoms, 36 k-points, bands at 79 k-points): 22 s on 16 vCPUs (Intel Xeon).", "r²SCAN single point with band energies, 2 runs (12 atoms, 36 k-points): 7 s (bands at 11 k-points) and 10 s (bands at 33 k-points) on 4 vCPUs (AMD EPYC).", "r²SCAN+SOC single point with band energies (12 atoms, 36 k-points, with a search for the band edges over many further k-points): 23 s on 16 vCPUs (Intel Xeon).", "Together these used 22 vCPU-minutes.", "Of these, the runs added for a study of the band edges with spin–orbit coupling (methods run: r²SCAN, r²SCAN+SOC) used 15 vCPU-minutes.", "A calculation may also rest on runs that weren't added for it."]}}